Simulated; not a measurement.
{"formula": "LuPO4", "space_group": "I4_1/amd", "property": "the elastic constants, and the bulk, shear and Young's moduli", "method": {"name": "small strains, starting from the crystal as relaxed in AM05", "program": "VASP 6.6.1", "run_in": "AM05", "as_run": ["VASP strained the relaxed crystal, in AM05."], "by_quantity": ["bulk modulus: AM05, Hill's mean"], "in_general": "The cell is strained slightly along each independent direction, its atoms are relaxed, and the elastic constants are read from the stresses, in the ground state's own method and magnetic order. The moduli are Hill's means for a dense polycrystal at 0 K. They say how a perfect crystal gives at first, and nothing of when it yields or breaks. Our DFT code, VASP or ABINIT gives the forces and stresses, and our own scripts fit the constants to them. Outside our DFT code they also relax the atoms, and they correct VASP's stress for its cutoff."}, "notes": ["VASP strained the relaxed crystal, in AM05."], "caution": "Some of these results are doubtful; see the notes after them.", "values": {"bulk_modulus_in_GPa": 148, "shear_modulus_in_GPa": 70, "Young's_modulus_in_GPa": 182}, "structure": {"origin_choice": 2, "cell": {"a": 6.828, "c": 5.946}, "sites": [["Lu", "4a", 0, 0.75, 0.125], ["P", "4b", 0, 0.25, 0.375], ["O", "16h", 0, 0.0737, 0.2116]], "relaxed_in": "AM05", "starting_structure": "a measured one from the Crystallography Open Database"}, "notes_on_the_results": {"notes": ["Elastic constants in GPa (atoms relaxed under strains of about 1%, x along a and y in the plane of a and b): C₁₁ = 273, C₁₂ = 28.9, C₁₃ = 100, C₃₃ = 377, C₄₄ = 79.7, C₆₆ = 23.0.", "A polycrystal, by Hill's mean: bulk modulus 148 GPa, shear modulus 70.2 GPa, Young's modulus 182 GPa, Poisson's ratio 0.30. The crystal is so anisotropic that the mean is only a rough guide, since Reuss's and Voigt's bounds put the shear modulus between 57.8 and 82.7 GPa."]}, "run_times": {"this_calculation": ["The learned potential PET-OMat, finite-difference Hessian to precondition DFT's relaxation, 4 runs (12 atoms): 9 to 13 s each on 4 vCPUs, summing to 43 s.", "VASP, AM05 relaxation in a fixed cell for the elastic constants, 4 runs (12 atoms, 5×5×5 k-mesh): from 81 s (2 steps) to 3.2 min (3 steps) on 16 vCPUs (AMD EPYC), summing to 9.4 min.", "Together these used 2.5 vCPU-hours."]}}